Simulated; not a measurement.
{"formula": "KY(TeO3)2", "space_group": "Pnma", "property": "relaxed structure and ground state", "method": {"name": "PBE0", "program": "dft", "in_general": "The crystal is relaxed with density functional theory in a plane-wave PAW code, using PBE0, a hybrid functional with a quarter of exact exchange, with spin. DFT starts from a learned potential's guess (PET-MAD or PET-OMat) where that lies near the starting structure, and from the starting structure too where the guess goes far. A few collinear magnetic orders are tried wherever a moment survives, and the relaxation keeps the starting symmetry unless such an order lowers it. All this is at 0 K, for perfectly ordered crystals, without zero-point energy, spin–orbit coupling, a Hubbard U or long-range dispersion forces. Here r²SCAN relaxes each crystal first and searches its magnetic orders. PBE0 then relaxes it again on a coarser k-mesh, and its energy is corrected to the usual mesh by the change that r²SCAN shows between the two. In HSE06, where we tested it, that leaves an error of about 2 meV per atom in an insulator, and up to 20 in a metal. Where both functionals give a crystal no moments and a gap of over 0.15 eV, and r²SCAN shows that the coarser mesh displaces its structure, that is corrected in the same way."}, "structure": {"cell": {"a": 13.725, "b": 5.996, "c": 8.819}, "sites": [["K", "4c", 0.1213, 0.25, -0.005], ["Y", "4c", 0.4035, 0.25, 0.7943], ["Te", "4c", 0.1995, 0.25, 0.5077], ["Te", "4c", 0.425, 0.25, 0.2172], ["O", "4c", 0.3301, 0.25, 0.5637], ["O", "4c", 0.4755, 0.25, 0.0227], ["O", "8d", 0.0047, 0.5144, 0.7983], ["O", "8d", 0.2045, 0.0101, 0.3754]], "relaxed_in": "PBE0", "starting_structure": "a measured one from the Crystallography Open Database", "before_relaxation": {"space_group": "Pnma", "cell": {"a": 13.563, "b": 5.991, "c": 8.56}, "sites": [["K", "4c", 0.1296, 0.25, 0.0043], ["Y", "4c", 0.409, 0.25, 0.7878], ["Te", "4c", 0.197, 0.25, 0.5042], ["Te", "4c", 0.4202, 0.25, 0.2213], ["O", "4c", 0.3311, 0.25, 0.5528], ["O", "4c", 0.4783, 0.25, 0.0248], ["O", "8d", 0.0104, 0.5127, 0.8066], ["O", "8d", 0.2007, 0.0116, 0.3676]]}}, "values": {"volume_Å3_per_atom": 18.14, "density_g_per_cm3": 4.39, "formation_energy_eV_per_atom": -1.92, "band_gap_eV": 5.15, "least_direct_gap_eV": 5.15, "magnetic_order": "none"}, "measured": ["Measured at 298 K: a = 13.563 Å, b = 5.991 Å and c = 8.560 Å (Kim et al., Inorganic Chemistry, 2014; COD 4341954). The relaxed volume is 4.3% larger. In the measured cell, the relaxed fractional coordinates put every atom within 0.14 Å of its measured place."], "notes_on_the_results": {"notes": ["Relaxed KY(TeO₃)₂: space group Pnma, 40 atoms in the primitive cell, 18.14 Å³ per atom, 4.39 g/cm³", "Neighbours: K has 8 O at 2.84 to 3.13 Å. Y has 6 O (1 at 2.24, 2 at 2.26 and 3 at 2.27 Å) [YO₆ octahedron, angles 87 to 93°]. Te1 and Te2 have 3 O at 1.85 to 1.86 Å [TeO₃ trigonal pyramid]. O1 and O3 have 1 Te at 1.85 to 1.86 Å, 1 Y at 2.26 to 2.27 Å and 2 K at 2.84 to 3.13 Å. O2 has 1 Te at 1.85 Å and 1 Y at 2.24 Å. O4 has 1 Te at 1.85 Å, 1 Y at 2.27 Å and 1 K at 3.04 Å. The shortest K–Y distance is 3.93 Å.", "Formation energy: −1.920 eV per atom, from bcc K (space group Im-3m), hcp Y (space group P6_3/mmc, ferromagnetic in the lowest state that our search found in PBE0, unlike the real metal), trigonal Te (space group P3_121) and O₂ molecules.", "Magnetism: no moments.", "r²SCAN had relaxed the crystal to 17.61 Å³ per atom.", "Band gap (PBE0): 5.15 eV, direct, at Γ. On this structure r²SCAN's gap is 3.63 eV, and direct."]}, "run_times": {"this_calculation": ["The learned potential PET-MAD, first guess at the structure, which DFT may not use (40 atoms): 13 s on 4 vCPUs (AMD EPYC).", "r²SCAN single point, 3 runs (40 atoms): from 12 s (18 k-points, spin-polarised) to 49 s (60 k-points) on 16 vCPUs, summing to 73 s.", "r²SCAN single point (40 atoms, 6 k-points): 15 s on 4 vCPUs (AMD EPYC).", "r²SCAN relaxation (40 atoms, 18 k-points, 7 steps): 14 s on 16 vCPUs (AMD EPYC).", "PBE0 relaxation (40 atoms, 6 k-points, 7 steps): 74 s on 16 vCPUs (AMD EPYC).", "r²SCAN single point with band energies, 2 runs (40 atoms, 12 k-points): 19 s (bands at 7 k-points) and 36 s (bands at 80 k-points) on 16 vCPUs.", "PBE0 single point (40 atoms, 8 k-points): 16 s on 32 vCPUs (AMD EPYC).", "Together these used 68 vCPU-minutes."]}}